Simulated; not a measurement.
{"formula": "Be(OH)2", "space_group": "P2_12_12_1", "property": "large polarons", "method": {"name": "r²SCAN, by Fröhlich's model and Feynman's solution of it, from the band masses, the Born charges and the vibrations at Γ", "program": "dft", "known_error": "In our tests on six simple semiconductors and halides, the electrons' coupling lay within 20% of the value that follows from measurements in five (listed by Devreese, arXiv:cond-mat/0004497) and was half of it in CuCl (whose measured phonon we took from memory), and holes, edges of d or f bands and compounds of Pb, Bi or Po weren't tested."}, "notes": ["Masses are in electron masses, at the polar phonons' energy from each band edge, and α is the Fröhlich coupling. The model leaves out short-range forces, which can trap a carrier whatever its α.", "The remaining notes are on the crystal's structure and ground state.", "The gap in r²SCAN is typically 20 to 30% too narrow, by our tests."], "values": {"electron_frohlich_coupling": 1.67, "electron_polaron_binding_meV": 191, "electron_polaron_mass_m_e": 0.76, "hole_frohlich_coupling": 4.5, "hole_polaron_binding_meV": null, "hole_polaron_mass_m_e": null, "mean_longitudinal_polar_phonon_meV": 112}, "structure": {"cell": {"a": 4.506, "b": 4.632, "c": 6.964}, "sites": [["Be", "4a", 0.0373, 0.1992, 0.1265], ["O", "4a", 0.1573, 0.9059, 0.2274], ["O", "4a", 0.1811, 0.6099, 0.5513], ["H", "4a", 0.1443, 0.0781, 0.7822], ["H", "4a", 0.2277, 0.4067, 0.5701]], "relaxed_in": "r²SCAN", "starting_structure": "a measured one from the Crystallography Open Database"}, "ground_state": {"method": "r²SCAN", "program": "dft", "energy_above_hull_meV_per_atom": 0, "magnetic_order": "none"}, "notes_on_the_results": {"notes": ["ε∞ is 2.41 and ε₀ is 4.60, and 1/ε∞ − 1/ε₀, as a mean over directions, is 0.198. The longitudinal polar modes that screen most lie between 55 and 150 meV.", "Electrons, at Γ: the conductivity mass is 0.55, and α uses ⟨√m⟩² = 0.54. Summed over the polar modes, α is 1.67, and with a mean phonon of 112 meV the length √(ħ/2mω) is 7.9 Å. The polaron is bound by 191 meV, and its mass is 0.76.", "Holes, at Γ: the conductivity mass is 5.8, and α uses ⟨√m⟩² = 4.0. Summed over the polar modes, α is 4.50, and with a mean phonon of 112 meV the length √(ħ/2mω) is 2.9 Å. The polaron is bound by 539 meV, and its mass is 19. By direction and band, the masses run from about 1.9 to 6.3 or more, so one mass stands for them only roughly. The polaron's binding and mass count as no value, and α is rough, since the length is too short for a model that treats the crystal as a continuum. Many carriers would lie further from the edge than the band was followed, so the conductivity mass and the polaron's mass are rough.", "Each band within 0.12 eV of an edge is calculated out to 0.4 Å⁻¹ from it, and interpolated smoothly between the calculated directions. The conductivity mass is from the carriers' mean squared speed in those bands, by Boltzmann's weights. Their kT is set to two fifths of the phonons' energy, so that a parabolic band's current would be carried at that energy.", "For the coupling and the range of masses, a band is taken as a parabola in each direction, which understates α and the polaron's mass where it flattens further out. Where it doesn't reach the phonons' energy, the parabola is fitted where it comes nearest to that, and is rough. In the coupling, a split-off band counts by its Boltzmann factor at 300 K, or is left out if it's over 0.04 eV away and flat in some direction. A polaron's mass is the conductivity mass times the factor that Feynman's whole solution gives for the ellipsoid that best fits its band."]}, "run_times": {"this_property": ["r²SCAN DFPT Γ-point phonons, permittivity and Born charges with their ground state (20 atoms, 72 k-points, further k-points of its own for the field's response): 14 s on 16 vCPUs (AMD EPYC).", "r²SCAN single point with band energies (20 atoms, 72 k-points, bands at 56 k-points): 22 s on 4 vCPUs (Intel Xeon).", "Together these used 5.2 vCPU-minutes."]}}